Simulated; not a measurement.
{"formula": "MgCrB4", "space_group": "Pbam", "property": "relaxed structure and formation energy", "method": {"name": "r²SCAN", "program": "dft", "known_error": "On alloys and other crystals with few anions or none in our tests, it missed measured formation enthalpies by 0.05 eV per atom and volumes by 1.5% on average. Its competing phases and elements may have used any of our builds. Put on one zero, their energies agreed within 0.13 meV per atom in nine of ten, but about one magnetic run in fifty ended in another state."}, "notes": ["A learned potential took the relaxation's first steps, and DFT finished it. No distortion of lower symmetry was looked for, except any that an order of spins or orbitals brings, so the crystal may be unstable against one.", "The hull is built from a list of measured and predicted phases of these elements, in the same method. Most of those were relaxed by a learned potential and then loosely by DFT, which in a few left the potential's cell as it was.", "In our tests the cohesive energies of 22 transition metals missed by 0.4 eV per atom on average, and a compound carries its elements' errors in proportion.", "A label such as B1 counts that element's sites, in the structure's order.", "r²SCAN puts the magnetic metals Cr, Fe and Co too low in energy beside many of their compounds, so one that has been made can seem unstable, most of all where that element is among its competing phases. In our tests, the formation energies of CoSb, Co₂P, Zr₂Co, HfCo₂, FeGe, FeSi and Cr₃Si lay about 0.1 to 0.2 eV per atom above measured ones, but those of Pt's alloys with Cr or Fe (CrPt₃, FePt, FePt₃ and Fe₃Pt) lay about as far below.", "Its gap is called direct or indirect in the zone of the magnetic cell, which is twice as large as the crystal's primitive cell and folds its bands.", "r²SCAN can choose the wrong magnetic order, or give one to a crystal that really has none."], "caution": "Some of these results are doubtful; see the notes after them.", "values": {"formation_energy_eV_per_atom": -0.288, "energy_above_hull_meV_per_atom": 0, "cohesive_energy_eV_per_atom": 5.28, "band_gap_eV": 0.09, "gap_is_direct": false, "least_direct_gap_eV": 0.23, "density_g_per_cm3": 3.67, "volume_Å3_per_atom": 9.02, "magnetic_order": "antiferromagnetic", "kind_of_order_is_decided_in_this_method": true, "net_moment_μB_per_formula_unit": 0.0, "dimensions_of_bonding": 3, "is_polar": false, "nearest_neighbours_Å": {"B–B": 1.71, "Cr–B": 2.22, "Mg–B": 2.51}, "neighbours": {"Mg": "14 B at 2.51 to 2.74 Å", "Cr": "10 B at 2.22 to 2.25 Å and 1 Cr at 2.41 Å", "B1": "3 B (1 at 1.74, 1 at 1.75 and 1 at 1.80 Å), 2 Cr at 2.25 Å and 4 Mg (2 at 2.51 and 2 at 2.74 Å)", "B2": "3 B (1 at 1.72, 1 at 1.74 and 1 at 1.78 Å), 4 Cr (2 at 2.22 and 2 at 2.24 Å) and 2 Mg at 2.51 Å", "B3": "3 B (1 at 1.71, 1 at 1.72 and 1 at 1.77 Å), 2 Cr at 2.23 Å and 4 Mg (2 at 2.61 and 2 at 2.63 Å)", "B4": "3 B (1 at 1.75, 1 at 1.77 and 1 at 1.80 Å), 2 Cr at 2.22 Å and 4 Mg (2 at 2.56 and 2 at 2.67 Å)"}, "shortest_distances_of_other_pairs_Å": {"Mg–Cr": 2.97, "Mg–Mg": 3.31}, "lowest_mixture_of_other_formulas": [{"formula": "CrB2", "space_group": "P6/mmm", "share_of_atoms": 0.5, "formation_energy_eV_per_atom": -0.351, "structure_is_from": "the Materials Project"}, {"formula": "MgB2", "space_group": "P6/mmm", "share_of_atoms": 0.5, "formation_energy_eV_per_atom": -0.182, "structure_is_from": "the Materials Project"}], "energy_above_that_mixture_meV_per_atom": -22}, "structure": {"cell": {"a": 5.839, "b": 11.219, "c": 3.306}, "sites": [["Mg", "4g", 0.1232, 0.1517, 0], ["Cr", "4g", 0.1302, 0.4166, 0], ["B", "4h", 0.0135, 0.6963, 0.5], ["B", "4h", 0.117, 0.5509, 0.5], ["B", "4h", 0.1333, 0.969, 0.5], ["B", "4h", 0.2053, 0.8156, 0.5]], "relaxed_in": "r²SCAN", "before_relaxation": {"source": "a calculated one from the Open Quantum Materials Database", "space_group": "Pbam", "cell": {"a": 5.837, "b": 11.217, "c": 3.226}, "sites": [["Mg", "4g", 0.1219, 0.1522, 0], ["Cr", "4g", 0.1266, 0.4186, 0], ["B", "4h", 0.0136, 0.6966, 0.5], ["B", "4h", 0.1167, 0.5507, 0.5], ["B", "4h", 0.1322, 0.9683, 0.5], ["B", "4h", 0.2055, 0.815, 0.5]]}}, "notes_on_the_results": {"notes": ["The formation energy is relative to hcp Mg, antiferromagnetic bcc Cr and α-rhombohedral B.", "Another structure of this formula, one from our own calculations in space group P6/mmm, lies 16 meV per atom above the crystal.", "The relaxed crystal is itself among the listed phases, one from OQMD.", "Calculated moments can open a gap as narrow as this crystal's in one that is really a metal, as r²SCAN's do in TaSe₂, though a real gap may also be wider."]}, "run_times": {"relaxation_and_ground_state": ["The learned potential PET-OMat, first guess at the structure, which DFT may not use (24 atoms): 11 s on 4 vCPUs (AMD EPYC).", "r²SCAN single point, 2 runs (24 atoms, 40 k-points, spin-polarised): 16 to 19 s each on 4 vCPUs (AMD EPYC).", "r²SCAN single point, 26 runs: from 7 s (24 atoms, 216 k-points, light settings) to 72 s (48 atoms, 320 k-points, spin-polarised) on 16 vCPUs (AMD EPYC), summing to 9.0 min.", "r²SCAN relaxation, 5 runs (spin-polarised): from 21 s (24 atoms, 180 k-points, 6 steps) to 58 s (48 atoms, 96 k-points, 6 steps) on 16 vCPUs (AMD EPYC), summing to 2.8 min.", "r²SCAN single point with band energies, 3 runs (48 atoms, 320 k-points, spin-polarised): from 47 s (bands at 14 k-points) to 2.3 min (bands at 111 k-points) on 16 vCPUs (AMD EPYC), summing to 4.1 min.", "Together these used 4.3 vCPU-hours."]}}